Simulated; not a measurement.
{"formula": "Rb2ReF6", "space_group": "P-3m1", "property": "electric field gradients and quadrupole couplings", "method": {"name": "r²SCAN", "program": "dft", "known_error": "In our tests on 74 crystals, none a known magnet or with a U, 83 quadrupole couplings lay typically 10% from the measured ones, but small ones can be far off, and in four salts with nearly degenerate d orbitals Fe's Mössbauer splittings were mostly 1.6 to 3 times too large."}, "notes": ["The gradients are for atoms at rest. Vzz is the tensor's principal value of largest size. A coupling is the size of eQVzz/h, for the isotope's tabulated quadrupole moment Q (Stone, IAEA, INDC(NDS)-0833, 2021). The gradients are calculated with harder PAW data than usual, which can change the gradients at elements other than Re by about a tenth.", "Spin–orbit coupling is left out, which can move the gradients at and beside Re. In our tests it moved some heavy elements' by next to nothing, and Bi's in Bi₂Se₃ by over half.", "The gradients are those of the magnetic state, whose order, uneven filling of the orbitals or slight distortion can give a site a gradient or an asymmetry that the structure's symmetry forbids. Where it makes a site's atoms differ, the largest is given. An NQR line leaves out the hyperfine field of that order, which would split it.", "The remaining notes are on the crystal's structure and ground state.", "With spin–orbit coupling a gap in r²SCAN is usually too narrow, so it needn't be nearer the real one than the gap without.", "The magnetic orders were compared without spin–orbit coupling, which is strong on Re, and can change which is lowest.", "r²SCAN can choose the wrong magnetic order, or give one to a crystal that really has none."], "caution": "The crystal's structure or ground state is in some doubt; see the notes after the results.", "structure": {"cell": {"a": 6.024, "c": 4.723}, "sites": [["Rb", "2d", "1/3", "2/3", 0.2935], ["Re", "1a", 0, 0, 0], ["F", "6i", 0.1586, 0.8414, 0.7762]], "relaxed_in": "r²SCAN", "starting_structure": "a calculated one from the Materials Project"}, "values": {"sites": {"Rb": {"Vzz_1e21_V_per_m2": -0.86, "asymmetry": 0.0, "isotope": "87Rb", "quadrupole_coupling_size_MHz": 2.76, "highest_NQR_line_MHz": 1.38}, "Re": {"Vzz_1e21_V_per_m2": 6.67, "asymmetry": 0.0, "Vzz_axis": "along c", "isotope": "187Re", "quadrupole_coupling_size_MHz": 313, "highest_NQR_line_MHz": 93.8}, "F": {"Vzz_1e21_V_per_m2": 10.6, "asymmetry": 0.08}}}, "ground_state": {"method": "r²SCAN", "program": "dft", "energy_above_hull_meV_per_atom": 0, "magnetic_order": "antiferromagnetic"}, "notes_on_the_results": {"notes": ["By Löwdin's projections, Re's d orbitals hold 4.70 electrons, and dxy + dx²−y² − (dxz + dyz)/2 − dz² is −0.06, with z along the axis of Vzz. These counts move charge from anions to cations, so they compare only between sites with like neighbours, and to about 0.03 electron. A positive imbalance makes Vzz more positive, but uneven p orbitals, which aren't counted, often outweigh it.", "The remaining notes are on the crystal's structure and ground state.", "Without a U, the gap in r²SCAN of a compound with moments on an open d shell can be several times too narrow."]}, "run_times": {"this_property": ["r²SCAN single point with electric field gradients (18 atoms, 144 k-points, spin-polarised, 800 eV cutoff): 57 s on 16 vCPUs (Intel Xeon).", "r²SCAN single point (18 atoms, 144 k-points, spin-polarised): 51 s on 16 vCPUs (Intel Xeon).", "Together these used 29 vCPU-minutes."]}}